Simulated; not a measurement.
{"title": "Electromigration barriers: the Rh adatom on Rh2Si(100)", "crystal": {"formula": "Rh2Si", "structure": "space group Pnma", "space group": "Pnma (62)", "r²SCAN conventional cell's edges in Å, and its angles": [5.46, 3.923, 7.362, 90.0, 90.0, 90.0]}, "face": "An ideal cut, bare and relaxed, with no search for a reconstruction or segregation. It has Rh outermost. Of this plane's 6 ideal cuts it's the lowest in r²SCAN, at the exact composition. Those cuts are all between whole layers. A face with only part of its top layer wasn't among them, and can be lower.", "method": "Plane-wave PAW DFT, in a periodic slab of 84 atoms, 8.8 Å thick, with its lowest layers held, about 15 Å of vacuum and a dipole correction, at the perfect crystal's lattice at 0 K, with no spin–orbit coupling or zero-point energy. The learned potential PET-MAD proposed the starting structures, and gives none of the values. Structures and vibrations are r²SCAN's, without spin, with 0.25 eV of Gaussian smearing and k-points about 0.21 Å⁻¹ apart. Energies are single points on an interpolated mesh that is twice as fine, extrapolated from 0.15 eV of smearing to none, each with a search for lower electronic and magnetic states at 0.29 Å⁻¹. PBEsol and RPBE take those structures, scaled to their own volumes of the crystal. The smooth cutoff's middle is 450 eV in r²SCAN and 360 eV in the others. The vibrations of form 2, the saddle of hop 1 and the saddle of hop 3 were run separately, in 24 minutes on an H100, and aren't among its listed runs.", "lab_check": "This method missed its lab check. The main method differed from 11 measured barriers of a metal's own adatom, on faces of Al, Cu, Ir, Rh and W, by 22% on average (9 too high), and gave no value for 1 more. Our limit for passing is 20%. Vacancies, formation energies and compounds' faces are unchecked.", "our_tests": "In r²SCAN, on pure metals, larger slabs moved 47 defects' easiest barriers on average by 5% of their mean size (0.29 eV at most, and 8 by over 10%), their formation energies by 10% (0.22 eV, and 22), and 39 activation energies by 4% (0.28 eV, and 7). Denser k-points moved barriers and activation energies by under 1% on average, and δD's prefactor by up to twofold. Compounds' faces weren't tested so. A search can miss a lower form or route. ", "about": "As this defect travels it carries 1 Rh atom with it. A migration barrier is the highest saddle of the lowest route found on which the defect advances without end, over the lowest form that has the same atoms, which needn't lie on that route. How much it carries depends on its number too, so the activation energy adds its formation energy, with atoms taken from or given to the bulk. That is an effective energy at 300 °C, with the chemical potentials that the bulk's single defects set at the exact composition. δD is its number per area in equilibrium, with its vibrations' entropy, times its diffusion coefficient and an atom's volume, on a terrace with no steps or thermal expansion. Neither δD nor the activation energy is given where it forms for under 0.15 eV in this slab, since a face with so cheap a defect wouldn't stay as it was cut. Rates are from classical harmonic transition-state theory, with the forms in equilibrium with each other, and are poor for barriers under about 0.15 eV. All methods use r²SCAN's vibrations of all the free atoms, in which any mode under 0.7 THz counts as that, but for a saddle's unstable one. Diffusion is that of a walk on the listed hops. A hop with no prefactor of its own takes that of r²SCAN's limiting one, and a form with no vibrations of its own takes the entropy of r²SCAN's lowest. The walk's count of parallel paths can be threefold off. The temperatures stand for a working chip, an accelerated test and the hottest step in making its wiring, at zero pressure. The current's force isn't calculated here. Lengths are in Å, volumes in Å³, charges in e and moments in μB. Bader charges are rough, and are left out where the program found their basins unstable.", "search": {"about": "The potential tried the extra atom's hops, alone and in exchange with a neighbour. The defect could have at most two further misplaced atoms or empty sites, within about 5 Å, and no deeper than 1.6 Å. That width left out its displaced neighbours. A second search, from another seed, went on from the first. It sought no saddle over 7 eV. r²SCAN screened the likely hops by single points, and refined the lowest routes by climbing-image elastic bands.", "on the potential": {"forms": 9, "elastic bands": 102}, "in r²SCAN": {"single points": 17, "relaxations": 4, "elastic bands": 5}}, "supercell": [[7.8453, -7.3621, 0.0], [7.8453, 7.3621, 0.0], [0.0, 0.0, 24.0]], "top layers of the clean face, in r²SCAN": {"Si": {"mean Bader charge": 0.88}, "Rh": {"mean Bader charge": -0.58}}, "forms, with energies over each method's lowest": [{"form": 1, "energy, eV": {"r²SCAN": 0.0, "PBEsol": 0.0, "RPBE": 0.0}, "in r²SCAN": {"parts": [{"part": "Rh adatom", "height over the top": 0.52, "straight beneath": "Rh, 5.3 down", "neighbours": {"Si": "1 at 2.43, 2 at 2.72", "Rh": "1 at 2.64, 2 at 2.68, 1 at 2.75"}, "Bader charge": -0.24}], "structure": {"elements, in order": "Si16Rh20Si16Rh33", "positions": [[10.7873, -0.783, 6.5], [8.826, -4.464, 6.7887], [10.7873, -2.8981, 9.23], [0.9807, 0.783, 9.5187], [14.71, -0.783, 6.5], [4.9033, 2.8981, 6.7887], [6.8647, 4.464, 9.23], [4.9033, 0.783, 9.5187], [2.942, -0.783, 6.5], [8.826, 2.8981, 6.7887], [10.7873, 4.464, 9.23], [8.826, 0.783, 9.5187], [6.8647, -0.783, 6.5], [4.9033, -4.464, 6.7887], [6.8647, -2.8981, 9.23], [12.7487, 0.783, 9.5187], [0.9807, 0.5151, 7.1433], [8.826, -2.2387, 7.8649], [2.942, 2.2387, 8.1539], [10.7873, -0.5151, 8.8754], [8.826, -4.1961, 9.8734], [4.9033, 0.5151, 7.1433], [12.7487, -2.2387, 7.8649], [6.8647, 2.2387, 8.1539], [14.71, -0.5151, 8.8754], [4.9033, 3.166, 9.8734], [8.826, 0.5151, 7.1433], [8.826, 5.1234, 7.8649], [10.7873, 2.2387, 8.1539], [2.942, -0.5151, 8.8754], [8.826, 3.166, 9.8734], [12.7487, 0.5151, 7.1433], [4.9033, -2.2387, 7.8649], [6.8647, -5.1234, 8.1539], [6.8647, -0.5151, 8.8754], [4.9033, -4.1961, 9.8734], [10.7888, -0.7911, 11.9736], [8.826, -4.4398, 12.247], [10.7804, -2.8882, 14.6768], [8.8257, -6.3829, 14.788], [14.7153, -0.7992, 11.9938], [4.901, 2.9066, 12.2375], [6.8671, 4.4167, 14.542], [4.8872, 1.0104, 14.7874], [2.9366, -0.7992, 11.9936], [8.8261, 2.907, 12.2573], [10.7849, 4.4167, 14.5419], [8.8255, 0.8537, 14.9075], [6.8631, -0.7909, 11.9733], [4.9057, -4.4557, 12.2374], [6.8711, -2.8888, 14.6768], [12.7643, 1.01, 14.7876], [8.826, -1.4456, 10.5704], [2.9398, 1.4502, 10.8671], [10.7848, -3.1614, 11.6161], [0.9806, 0.5266, 12.5169], [8.8258, -2.184, 13.3029], [2.9532, 2.2271, 13.6524], [10.8646, -0.4632, 14.3475], [8.8261, -4.0899, 15.3007], [12.7556, -1.4543, 10.5626], [6.8715, 1.4463, 10.8732], [6.8709, 4.1934, 11.6346], [4.8994, 0.4985, 12.5128], [12.7421, -2.225, 13.3431], [6.8401, 2.1866, 13.6296], [14.7132, -0.4565, 14.3599], [4.9107, 3.2709, 15.3371], [8.8259, 5.9123, 10.5707], [10.7805, 1.4463, 10.8732], [10.7811, 4.1934, 11.6346], [8.826, 0.5186, 12.5551], [8.8259, 5.1631, 13.3426], [10.8121, 2.1867, 13.6295], [2.9384, -0.4564, 14.3596], [8.8261, 3.1808, 15.2513], [4.8965, -1.4544, 10.5625], [6.8666, -5.9119, 10.8671], [6.8673, -3.1615, 11.616], [12.7524, 0.4983, 12.513], [4.9099, -2.2252, 13.343], [6.8532, -5.1352, 13.6522], [6.7869, -0.4633, 14.3473], [4.896, -4.0914, 15.3373], [0.9801, 5.9697, 15.8229]]}}}, {"form": 2, "energy, eV": {"r²SCAN": 0.16, "PBEsol": 0.17, "RPBE": 0.13}, "in r²SCAN": {"parts": [{"part": "Rh adatom", "height over the top": 0.82, "straight beneath": "Rh, 5.2 down", "neighbours": {"Si": "2 at 2.40", "Rh": "1 at 2.63, 2 at 2.71, 1 at 2.75"}}], "its vibrations' entropy over form 1's, in k": -0.7, "its share of these defects at 300 °C": 0.02}}, {"form": 3, "energy, eV": {"r²SCAN": 0.86, "PBEsol": 0.99, "RPBE": 0.78}, "in r²SCAN": {"parts": [{"part": "Rh adatom", "straight beneath": "Rh, 2.6 down", "neighbours": {"Si": "1 at 2.33, 1 at 2.36", "Rh": "1 at 2.57, 1 at 2.67, 1 at 2.98, 1 at 3.00"}}], "dumbbell": "Rh and Rh share Rh's site, 2.67 Å apart.", "other atoms far off any site, with that distance": [["Rh", 1.39]]}}, {"form": 4, "energy, eV": {"r²SCAN": 1.0, "PBEsol": 1.14, "RPBE": 0.88}, "in r²SCAN": {"parts": [{"part": "Rh adatom", "height over the top": 1.06, "straight beneath": "Si, 2.1 down", "neighbours": {"Si": "1 at 2.17", "Rh": "2 at 2.67, 1 at 2.79"}}]}}], "hops, with energies likewise": [{"hop": 1, "from form": 1, "to form": 3, "moves": ["Rh goes 1.4 Å, from Rh's site to off the sites"], "saddle, eV": {"r²SCAN": 0.88, "PBEsol": 1.0, "RPBE": 0.81}, "r²SCAN Vineyard prefactor from form 1, THz": 15.0}, {"hop": 2, "from form": 2, "to form": 3, "moves": ["Rh goes 1.93 Å, from Rh's site to off the sites", "Rh goes 1.4 Å"], "saddle, eV": {"r²SCAN": 1.02, "PBEsol": 1.19, "RPBE": 0.93}, "r²SCAN Vineyard prefactor from form 1, THz": 5.4}, {"hop": 3, "from form": 4, "to form": 1, "moves": ["Rh goes 2.32 Å"], "saddle, eV": {"r²SCAN": 1.08, "PBEsol": 1.19, "RPBE": 0.95}, "r²SCAN Vineyard prefactor from form 1, THz": 0.71}, {"hop": 4, "from form": 2, "to form": 1, "moves": ["Rh goes 3.57 Å"], "saddle, eV": {"r²SCAN": 1.53, "PBEsol": 1.8, "RPBE": 1.32}, "r²SCAN Vineyard prefactor from form 1, THz": 4.2}], "directions": {"along [010]": {"the hops in one period of r²SCAN's route, each in some orientation and sense": [2, 1, 1, 2], "limiting hop": {"r²SCAN": 2, "PBEsol": 2, "RPBE": 2}, "migration barrier, eV": {"r²SCAN": 1.02, "PBEsol": 1.19, "RPBE": 0.93, "spread": "0.27 eV, or 26% of their mean size"}, "activation energy, with its formation, eV": {"r²SCAN": 1.52, "PBEsol": 1.75, "RPBE": 1.35, "spread": "0.41 eV, or 26% of their mean size"}, "rates": {"r²SCAN unstable mode, i THz": 1.4, "r²SCAN Vineyard prefactor from form 1, in the fixed cell, THz": 5.4, "log10 of the passages over one such saddle each way, per second, over the number of defects in the lowest form": {"100 °C": {"r²SCAN": -1.1, "PBEsol": -3.4, "RPBE": 0.2, "spread": 3.6}, "300 °C": {"r²SCAN": 3.7, "PBEsol": 2.2, "RPBE": 4.6, "spread": 2.4}, "400 °C": {"r²SCAN": 5.1, "PBEsol": 3.8, "RPBE": 5.8, "spread": 2.0}}}, "log10 of the defect's own diffusion coefficient at 300 °C, in cm²/s": {"r²SCAN": -11.4, "PBEsol": -12.8, "RPBE": -10.5}, "log10 of δD, in cm³/s": {"100 °C": {"r²SCAN": -30.6, "PBEsol": -33.7, "RPBE": -28.3, "spread": 5.4}, "300 °C": {"r²SCAN": -23.4, "PBEsol": -25.4, "RPBE": -21.9, "spread": 3.5}, "400 °C": {"r²SCAN": -21.4, "PBEsol": -23.1, "RPBE": -20.2, "spread": 2.9}}, "limiting saddle, in r²SCAN": {"moving atoms": [{"element": "Rh", "off the straight line": 0.26, "neighbours": {"Si": "1 at 2.29, 1 at 2.32", "Rh": "1 at 2.54, 1 at 2.66"}, "Bader charge": -0.53}, {"element": "Rh", "off the straight line": 0.09, "neighbours": {"Si": "1 at 2.25, 1 at 2.68, 1 at 3.05", "Rh": "2 at 2.54, 1 at 2.78"}, "Bader charge": -0.48}], "structure": {"elements, in order": "Si16Rh20Si16Rh33", "positions": [[10.7873, -0.783, 6.5], [8.826, -4.464, 6.7887], [10.7873, -2.8981, 9.23], [0.9807, 0.783, 9.5187], [14.71, -0.783, 6.5], [4.9033, 2.8981, 6.7887], [6.8647, 4.464, 9.23], [4.9033, 0.783, 9.5187], [2.942, -0.783, 6.5], [8.826, 2.8981, 6.7887], [10.7873, 4.464, 9.23], [8.826, 0.783, 9.5187], [6.8647, -0.783, 6.5], [4.9033, -4.464, 6.7887], [6.8647, -2.8981, 9.23], [12.7487, 0.783, 9.5187], [0.9807, 0.5151, 7.1433], [8.826, -2.2387, 7.8649], [2.942, 2.2387, 8.1539], [10.7873, -0.5151, 8.8754], [8.826, -4.1961, 9.8734], [4.9033, 0.5151, 7.1433], [12.7487, -2.2387, 7.8649], [6.8647, 2.2387, 8.1539], [14.71, -0.5151, 8.8754], [4.9033, 3.166, 9.8734], [8.826, 0.5151, 7.1433], [8.826, 5.1234, 7.8649], [10.7873, 2.2387, 8.1539], [2.942, -0.5151, 8.8754], [8.826, 3.166, 9.8734], [12.7487, 0.5151, 7.1433], [4.9033, -2.2387, 7.8649], [6.8647, -5.1234, 8.1539], [6.8647, -0.5151, 8.8754], [4.9033, -4.1961, 9.8734], [10.8042, -0.7924, 12.0318], [8.8221, -4.4588, 12.2121], [10.7406, -2.9354, 14.6334], [8.7597, -6.5508, 14.8739], [14.7014, -0.7899, 12.0211], [4.9153, 2.9123, 12.239], [6.8393, 4.4084, 14.5433], [4.8908, 0.8948, 14.8288], [2.9416, -0.7959, 12.0032], [8.8161, 2.9062, 12.2422], [10.7582, 4.4379, 14.5562], [8.8352, 0.983, 14.8023], [6.8713, -0.8153, 12.0106], [4.9054, -4.4572, 12.2495], [6.7851, -2.8712, 14.5719], [12.7458, 1.0357, 14.8079], [8.8161, -1.4539, 10.5676], [2.9459, 1.4368, 10.8574], [10.7886, -3.136, 11.5862], [0.9865, 0.5236, 12.5646], [8.8349, -2.2241, 13.2753], [2.9713, 2.2258, 13.4928], [10.7789, -0.4598, 14.4047], [8.7246, -3.1483, 15.7655], [12.7607, -1.4315, 10.5834], [6.8694, 1.4433, 10.872], [6.8571, 4.2072, 11.6391], [4.9259, 0.4906, 12.5133], [12.7097, -2.2176, 13.3484], [6.87, 2.1839, 13.632], [14.6551, -0.4774, 14.4027], [4.8514, 3.1668, 15.2499], [8.8233, 5.9313, 10.5885], [10.7952, 1.4434, 10.8742], [10.7775, 4.1964, 11.6357], [8.837, 0.507, 12.5164], [8.8057, 5.1699, 13.349], [10.7789, 2.2081, 13.6503], [2.9546, -0.4603, 14.3779], [8.8097, 3.2531, 15.3113], [4.897, -1.4597, 10.5608], [6.8711, -5.9199, 10.8943], [6.8456, -3.1923, 11.6397], [12.7562, 0.538, 12.5519], [4.8855, -2.2014, 13.3334], [6.9909, -5.1047, 13.8085], [6.8959, -0.4649, 14.3927], [4.8586, -4.0755, 15.3382], [2.3552, 2.1549, 15.9565]]}}}, "across [010]": {"the hops in one period of r²SCAN's route, each in some orientation and sense": [4, 1, 2], "limiting hop": {"r²SCAN": 4, "PBEsol": 4, "RPBE": 4}, "migration barrier, eV": {"r²SCAN": 1.53, "PBEsol": 1.8, "RPBE": 1.32, "spread": "0.48 eV, or 31% of their mean size"}, "activation energy, with its formation, eV": {"r²SCAN": 2.03, "PBEsol": 2.36, "RPBE": 1.74, "spread": "0.62 eV, or 30% of their mean size"}, "rates": {"r²SCAN unstable mode, i THz": 2.2, "r²SCAN Vineyard prefactor from form 1, in the fixed cell, THz": 4.2, "log10 of the passages over one such saddle each way, per second, over the number of defects in the lowest form": {"100 °C": {"r²SCAN": -8.1, "PBEsol": -11.7, "RPBE": -5.2, "spread": 6.5}, "300 °C": {"r²SCAN": -0.9, "PBEsol": -3.2, "RPBE": 1.0, "spread": 4.2}, "400 °C": {"r²SCAN": 1.1, "PBEsol": -0.9, "RPBE": 2.7, "spread": 3.6}}}, "log10 of the defect's own diffusion coefficient at 300 °C, in cm²/s": {"r²SCAN": -14.8, "PBEsol": -17.2, "RPBE": -13.0}, "log10 of δD, in cm³/s": {"100 °C": {"r²SCAN": -36.4, "PBEsol": -40.9, "RPBE": -32.5, "spread": 8.4}, "300 °C": {"r²SCAN": -26.9, "PBEsol": -29.8, "RPBE": -24.3, "spread": 5.5}, "400 °C": {"r²SCAN": -24.2, "PBEsol": -26.7, "RPBE": -22.1, "spread": 4.6}}, "limiting saddle, in r²SCAN": {"moving atoms": [{"element": "Rh", "off the straight line": 0.48, "neighbours": {"Si": "1 at 2.13", "Rh": "1 at 2.51"}}], "structure": {"elements, in order": "Si16Rh20Si16Rh33", "positions": [[10.7873, -0.783, 6.5], [8.826, -4.464, 6.7887], [10.7873, -2.8981, 9.23], [0.9807, 0.783, 9.5187], [14.71, -0.783, 6.5], [4.9033, 2.8981, 6.7887], [6.8647, 4.464, 9.23], [4.9033, 0.783, 9.5187], [2.942, -0.783, 6.5], [8.826, 2.8981, 6.7887], [10.7873, 4.464, 9.23], [8.826, 0.783, 9.5187], [6.8647, -0.783, 6.5], [4.9033, -4.464, 6.7887], [6.8647, -2.8981, 9.23], [12.7487, 0.783, 9.5187], [0.9807, 0.5151, 7.1433], [8.826, -2.2387, 7.8649], [2.942, 2.2387, 8.1539], [10.7873, -0.5151, 8.8754], [8.826, -4.1961, 9.8734], [4.9033, 0.5151, 7.1433], [12.7487, -2.2387, 7.8649], [6.8647, 2.2387, 8.1539], [14.71, -0.5151, 8.8754], [4.9033, 3.166, 9.8734], [8.826, 0.5151, 7.1433], [8.826, 5.1234, 7.8649], [10.7873, 2.2387, 8.1539], [2.942, -0.5151, 8.8754], [8.826, 3.166, 9.8734], [12.7487, 0.5151, 7.1433], [4.9033, -2.2387, 7.8649], [6.8647, -5.1234, 8.1539], [6.8647, -0.5151, 8.8754], [4.9033, -4.1961, 9.8734], [10.7899, -0.7994, 12.0023], [8.8254, -4.4557, 12.2357], [10.7971, -2.9339, 14.5383], [8.6357, -6.2277, 14.7758], [14.7132, -0.7976, 12.0308], [4.8996, 2.9024, 12.2388], [6.8627, 4.4413, 14.5831], [4.9098, 0.9988, 14.8111], [2.9384, -0.7892, 11.9664], [8.8198, 2.918, 12.2403], [10.787, 4.4276, 14.5939], [8.8256, 1.014, 14.786], [6.8656, -0.8017, 12.0111], [4.8823, -4.4546, 12.2113], [6.8675, -2.8951, 14.5934], [12.7343, 1.022, 14.7983], [8.8302, -1.4521, 10.5726], [2.938, 1.4475, 10.8776], [10.7825, -3.1764, 11.6386], [0.9881, 0.519, 12.5572], [8.8171, -2.1956, 13.3279], [2.9546, 2.1852, 13.6663], [10.7833, -0.4529, 14.3691], [8.8398, -4.0158, 15.3577], [12.7482, -1.449, 10.5746], [6.8633, 1.449, 10.8717], [6.8646, 4.2019, 11.6327], [4.9029, 0.5038, 12.5192], [12.7465, -2.2117, 13.3385], [6.8566, 2.2156, 13.6492], [14.6614, -0.4558, 14.4042], [4.9006, 3.2601, 15.3327], [8.8172, 5.925, 10.5823], [10.7912, 1.4455, 10.8745], [10.7777, 4.2043, 11.6295], [8.8255, 0.5205, 12.5176], [8.828, 5.162, 13.3499], [10.7841, 2.2149, 13.6517], [3.0548, -0.5265, 14.3634], [8.8194, 3.2761, 15.3334], [4.9062, -1.4513, 10.5683], [6.8689, -5.9222, 10.8738], [6.8691, -3.1656, 11.6157], [12.7499, 0.5139, 12.5269], [4.9236, -2.2216, 13.3247], [6.8311, -5.1038, 13.6491], [6.8703, -0.4433, 14.3842], [4.8938, -4.0756, 15.3409], [1.8066, 0.2269, 16.4079]]}}}}, "for reference, copper's adatom on (111), calculated alike": {"migration barrier, eV": {"r²SCAN": 0.05, "PBEsol": 0.05, "RPBE": 0.05}, "activation energy, with its formation, eV": {"r²SCAN": 0.94, "PBEsol": 0.99, "RPBE": 0.75}}, "run_times": ["r²SCAN relaxation of the crystal, and its stresses in each functional, in the DFT code (12 atoms): 176 s on 16 vCPUs (AMD EPYC).", "r²SCAN relaxation of the clean face in the DFT code (21 atoms): 52 s on 16 vCPUs (Intel Xeon).", "r²SCAN relaxation, 5 runs (84 to 85 atoms): 11 to 17 s each on one H100.", "r²SCAN single point, with a search for lower electronic states, in the DFT code, 9 runs (84 to 85 atoms): 26 to 42 s each on one H100.", "PBEsol single point, with a search for lower electronic states, in the DFT code, 9 runs (84 to 85 atoms): 15 to 35 s each on one H100.", "RPBE single point, with a search for lower electronic states, in the DFT code, 9 runs (84 to 85 atoms): 14 to 27 s each on one H100.", "r²SCAN vibrations in the DFT code (84 atoms): 76 s on one H100.", "search for forms and paths on a learned potential, 2 runs (85 atoms): 1,381 to 1,524 s each on 16 vCPUs (AMD EPYC).", "r²SCAN single points on proposed structures in the DFT code, 3 runs (85 atoms): 17 to 21 s each on one H100.", "r²SCAN climbing-image elastic band in the DFT code, 5 runs (85 atoms): 36 to 44 s each on one H100.", "r²SCAN vibrations, for some of the atoms, in the DFT code, 10 runs (85 atoms): 134 to 169 s each on one H100."]}